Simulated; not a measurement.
{"formula": "Mg6HfO8", "space_group": "Fm-3m", "property": "refractive index and optical absorption", "method": {"name": "r²SCAN by independent particles, moved to HSE06's gap, without excitons, local fields, phonons or spin–orbit coupling", "program": "dft", "known_error": "In our tests on 54 crystals with direct gaps over 1.2 eV, it missed the refractive index measured below the gap by 3% on average, while Abbe numbers were about a quarter too high, and absorption near the edge was often only half the measured."}, "notes": ["The onsets share the error of HSE06's gap. In our tests on 19 crystals other than halides to which it gave over 6 eV, HSE06 missed the measured gap, mostly an edge of absorption, by 0.65 eV on average, and was usually too narrow.", "The remaining notes are on the crystal's structure and ground state.", "The gap in r²SCAN is typically 20 to 30% too narrow, by our tests."], "caution": "Some of these results are doubtful; see the notes after them.", "values": {"refractive_index_at_long_wavelengths": 1.76, "electronic_permittivity": 3.11, "refractive_index_at_589_nm": 1.78, "abbe_number": 56, "onset_of_direct_absorption_at_1_per_μm_eV": 6.24, "onset_above_band_gap_eV": 0.05, "onset_of_direct_absorption_at_10_per_μm_eV": 7.06, "direct_absorption_at_589_nm_per_μm": 0, "efficiency_of_an_ideal_solar_cell_0.5_μm_thick_by_direct_absorption_percent": 0.0}, "structure": {"cell": {"a": 8.563}, "sites": [["Mg", "24d", 0, 0.25, 0.25], ["Hf", "4a", 0, 0, 0], ["O", "8c", 0.25, 0.25, 0.25], ["O", "24e", 0.2393, 0, 0]], "relaxed_in": "r²SCAN", "starting_structure": "a guess, made by putting other elements into a structure that a learned potential had relaxed, and scaling its cell"}, "ground_state": {"method": "r²SCAN", "program": "dft", "energy_above_hull_meV_per_atom": 120, "magnetic_order": "none"}, "notes_on_the_results": {"notes": ["Every transition is moved up by 0.88 eV, which makes the least direct gap 6.23 eV, as in HSE06. The band gap in HSE06 is 6.19 eV, and without phonons nothing is absorbed between the two.", "The transition across r²SCAN's least direct gap, at Γ, is allowed: its Kane energy 2|p|²/m is 8.01 eV, as a mean over polarisations. That is summed over the 3 transitions within about 0.03 eV of the lowest.", "Up to 13 eV, the mean ε₂, smoothed, has peaks of 2.6 at 7.6 eV, 4.4 at 9.0 eV, 3.5 at 10.5 eV and 3.8 at 11.2 eV.", "Spin–orbit coupling, which is left out, narrows the least direct gap by 0.06 eV, and may move the onsets by as much."]}, "run_times": {"this_property": ["HSE06 single point with band energies (15 atoms, 3×3×3 k-mesh, bands at 4 k-points): 14 s on 16 vCPUs (AMD EPYC).", "r²SCAN single point with independent-particle optics, 2 runs (15 atoms, 5×5×5 k-mesh): 6 s (1 k-point for the optics, 31 empty bands) and 52 s (43 empty bands) on 4 vCPUs (AMD EPYC).", "Together these used 7.6 vCPU-minutes."]}}